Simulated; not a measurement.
{"formula": "Rb4PuO5", "space_group": "I4", "property": "band gap", "method": {"name": "HSE06, without phonons or spin–orbit coupling", "program": "dft", "known_error": "We have no test on such magnets, and in our tests on four magnetic dioxides of actinides HSE06 missed the measured gap by 0.3 eV on average."}, "notes": ["Whether the gap is direct is judged in the zone of the magnetic cell, which is twice as large as the crystal's primitive cell and folds its bands.", "Spin–orbit coupling, which is left out, splits a partly filled f shell, and may change this gap markedly.", "The remaining notes are on the crystal's structure and ground state.", "A partly filled 5f shell has several states in r²SCAN, and a calculation can end in one that is up to 0.1 eV per atom above the lowest, with another gap and another ranking of the magnetic orders.", "r²SCAN puts the filled 5f levels of plutonium too high and the empty ones too low, so the real gap may be much wider than r²SCAN's, as it was by 1.5 to 2 eV in our tests of three dioxides.", "r²SCAN can choose the wrong magnetic order, or give one to a crystal that really has none."], "caution": "The crystal's structure or ground state is in some doubt; see the notes after the results.", "values": {"band_gap_eV": 3.07, "gap_type": "direct", "least_direct_gap_eV": 3.07, "band_gap_with_spin_orbit_eV": null}, "structure": {"cell": {"a": 8.498, "c": 5.788}, "sites": [["Rb", "8c", 0.0905, 0.2983, 0], ["Pu", "2a", 0, 0, 0.4776], ["O", "2a", 0, 0, 0.1209], ["O", "8c", 0.0749, 0.2225, 0.5039]], "relaxed_in": "r²SCAN", "starting_structure": "a calculated one from the Alexandria database"}, "ground_state": {"method": "r²SCAN", "program": "dft", "energy_above_hull_meV_per_atom": 20, "band_gap_eV": 1.29, "band_gap_with_spin_orbit_eV": 1.21, "magnetic_order": "antiferromagnetic"}, "notes_on_the_results": {"notes": ["HSE06 with spin–orbit coupling isn't set up here for magnets. The change that the coupling makes in r²SCAN would leave a gap of 2.99 eV, but what it does to this partly filled shell there needn't hold in HSE06.", "The remaining notes are on the crystal's structure and ground state.", "Another structure of this formula, one built by analogy with a form of Tl₄PuO₅, in space group I4/m, lies 17 meV per atom below the crystal.", "The ground state's moments on plutonium are the spins alone, without the orbital moments that spin–orbit coupling brings. The real moments on plutonium, and their order, may be quite different, or they may vanish."]}, "run_times": {"this_property": ["HSE06 single point with band energies, 2 runs (20 atoms, 18 k-points, bands at 8 k-points, spin-polarised): 16 to 18 min each on 16 vCPUs (Intel Xeon).", "PBEsol+U single point, 2 runs (20 atoms, 8 k-points, spin-polarised): 29 to 41 s each on 4 vCPUs (Intel Xeon).", "PBEsol+U search for the lowest filling of the orbitals (20 atoms, 8 k-points, spin-polarised, light settings): 2.3 min on 4 vCPUs (Intel Xeon).", "Together these used 9.4 vCPU-hours."]}}